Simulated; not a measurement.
{"formula": "C7H9N2O4P", "space_group": "P-1", "property": "Bader charges", "method": {"name": "r²SCAN+rVV10, with Bader's analysis of the density", "program": "our DFT code", "known_error": "In our tests on over 100 crystals, our DFT code's and VASP's mean charges of an element differed by 0.01 e in the median, and by about 0.3 e at most, in perchlorates, where our DFT code's match a calculation with all the electrons."}, "notes": ["Sites are numbered by element in the order of the structure's list, and are given only where an element's atoms differ by 0.05 e or more.", "A Bader charge is not an oxidation state: in a salt it's usually smaller, and in an alloy it also counts how the atoms share the space.", "Our own script averages the atoms' charges, and gives any maximum of the density on a bond between two like atoms of a non-metal or metalloid to those atoms.", "The remaining notes are on the crystal's structure and ground state.", "In a crystal of molecules, the gap in r²SCAN+rVV10 was typically 35 to 45% narrower than by G₀W₀ in our tests."], "structure": {"cell": {"a": 5.999, "b": 9.352, "c": 9.189, "alpha": 118.51, "beta": 93.75, "gamma": 101.93}, "sites": [["C", "2i", 0.0098, 0.191, 0.4018], ["C", "2i", 0.0081, 0.2438, 0.5721], ["C", "2i", 0.1357, 0.6578, 0.3452], ["C", "2i", 0.1307, 0.7594, 0.6836], ["C", "2i", 0.148, 0.0807, 0.3204], ["C", "2i", 0.2771, 0.6114, 0.4316], ["C", "2i", 0.2739, 0.6612, 0.6002], ["H", "2i", -0.0347, 0.8076, 0.8898], ["H", "2i", 0.1188, 0.2055, 0.6367], ["H", "2i", 0.1374, 0.6182, 0.214], ["H", "2i", 0.2186, 0.9461, 0.935], ["H", "2i", 0.2133, 0.7454, 0.8968], ["H", "2i", 0.2738, 0.4742, 0.958], ["H", "2i", 0.3918, 0.5364, 0.3665], ["H", "2i", 0.3824, 0.6264, 0.6699], ["H", "2i", 0.514, 0.1076, 0.7553], ["P", "2i", 0.3826, 0.2683, 0.9709], ["O", "2i", 0.2108, 0.3752, 0.977], ["O", "2i", 0.2787, 0.1553, 0.0381], ["O", "2i", 0.3835, 0.1597, 0.7753], ["O", "2i", 0.373, 0.6234, 0.9358], ["N", "2i", 0.1329, 0.8153, 0.8603], ["N", "2i", 0.2601, 0.9885, 0.2612]], "relaxed_in": "r²SCAN+rVV10", "starting_structure": "a measured one from the Crystallography Open Database"}, "values": {"mean_charges_e": {"C": 0.2, "H": 0.37, "P": 3.87, "O": -1.51, "N": -1.27}, "charges_of_unlike_sites_e": {"C1": 0.11, "C2": 0.0, "C3": 0.01, "C4": 0.32, "C5": 0.96, "C6": -0.03, "C7": 0.02, "H1": 0.53, "H2": 0.14, "H3": 0.11, "H4": 0.54, "H5": 0.53, "H6": 0.67, "H7": 0.06, "H8": 0.1, "H9": 0.65, "O1": -1.49, "O2": -1.54, "O3": -1.46, "O4": -1.54, "N1": -1.24, "N2": -1.31}, "mean_basin_volumes_Å3": {"C": 10.7, "H": 3.7, "P": 2.9, "O": 17.5, "N": 17.1}}, "ground_state": {"method": "r²SCAN+rVV10", "program": "our DFT code", "energy_above_hull_meV_per_atom": 194, "magnetic_order": "none"}, "notes_on_the_results": {"notes": ["The remaining notes are on the crystal's structure and ground state.", "Its volume ends 6% smaller than in the measured structure from which it began. The calculation leaves out thermal and zero-point expansion."]}, "run_times": {"this_property": ["Our DFT code, r²SCAN+rVV10 single point with Bader charges (46 atoms, 96 k-points): 35 s on 16 vCPUs (AMD EPYC)."]}}